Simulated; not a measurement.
{"formula": "YNi3Ga2", "space_group": "Cmmm", "property": "optical response and colour of a metal", "method": {"name": "r²SCAN", "program": "dft", "known_error": "In our tests on 21 metals, its reflectance near 633 nm missed the measured one by 4 percentage points in the median, but by 19 to 28 in copper, TiN and AuAl₂, and in an earlier test by 38 in VN."}, "notes": ["The spectrum is that of independent particles, without local fields or spin–orbit coupling. The free electrons' damping isn't calculated, but taken as 0.1 eV. The transitions between bands are smeared by 0.1 eV, and their lifetimes, which would smooth peaks and dips, are left out.", "A reflectance is a flat surface's at normal incidence, and the colour is that of its mirror reflection in daylight. They and ε are means over polarisations. The film is free-standing and has that mean ε, and the sunlight is AM1.5G. The sphere is far smaller than the wavelength, and a value for a range is a mean over photon energy.", "The lowest plasmon is taken as the first energy at which ε₁ rises through zero with an ε₂ under 2, or under 5 if that zero is sharp. The strongest peak of energy loss can lie far higher. Over 8 eV ε₁ often grazes zero, so the plasmon can be many eV wide, and another zero could have counted. Its energy hasn't been tested against measurement."], "caution": "The crystal's structure or ground state is in some doubt; see the notes after the results.", "values": {"unscreened_plasma_energy_of_free_electrons_eV": 5.26, "least_unscreened_plasma_energy_over_polarisations_eV": 5.18, "polarisation_of_plasmon_and_onset": "none, as they are those of the mean ε", "lowest_plasmon_eV": 14.79, "interband_onset_eV": null, "reflectance_percent": {"450 nm": 44, "550 nm": 54, "633 nm": 59, "650 nm": 60}, "permittivity_at_633_nm": {"ε1": -6.3, "ε2": 13}, "interband_ε2": {"0.5 eV": 79, "0.75 eV": 33, "1 eV": 23, "1.25 eV": 22, "1.5 eV": 17, "2 eV": 13, "3 eV": 9.1, "5 eV": 7.4}, "plasmonic_quality_−ε1/ε2_at_633_nm": 0.47, "colour_CIELAB": {"L*": 79, "a*": 0, "b*": 10, "C*": 10}, "sunlight_absorbed_by_an_opaque_piece_percent": 37, "daylight_through_a_10_nm_film_percent": 35, "width_of_hyperbolic_range_eV": 0.0, "absorption_of_a_small_sphere_in_water_um2_per_um3": {"400 to 700 nm": 24, "700 to 1350 nm": 5.8}, "mean_interband_ε2_from_800_to_2500_nm": 30}, "structure": {"cell": {"a": 5.099, "b": 8.547, "c": 4.008}, "sites": [["Y", "2a", 0, 0, 0], ["Ni", "2c", 0.5, 0, 0.5], ["Ni", "4i", 0, 0.3337, 0], ["Ga", "4f", 0.25, 0.25, 0.5]], "relaxed_in": "r²SCAN", "starting_structure": "a guess, made by putting other elements into another crystal's structure, and relaxing or resizing it with learned potentials"}, "ground_state": {"method": "r²SCAN", "program": "dft", "energy_above_hull_meV_per_atom": 33, "magnetic_order": "none"}, "notes_on_the_results": {"notes": ["The free electrons' plasma energy is 5.26 eV (5.2 along a, 5.4 along b and 5.2 along c). The mean ε₁ first rises through zero at 3.17 eV, but with an ε₂ of 8.4 that is too damped to count as a plasmon. The lowest zero that is sharp, or has little loss, is the plasmon at 14.79 eV.", "The mean ε₂ of the transitions between bands is already over 1 at 0.3 eV, the lowest energy that is looked at, so no onset is given. A clear window, in which it stays under 1 just above the plasmon, is looked for only where the plasmon lies under 5 eV.", "At 633 nm, by axis, ε is −3.5 + 15i along a, −9.9 + 12i along b and −5.3 + 13i along c. Depending on the polarisation, it reflects 54% along a, 66% along b and 56% along c, a contrast of 12 points.", "The absorption of a small sphere of it in water has no strong, clear peak between 0.5 and 5 eV, but rises to 58 μm² per μm³ by 5 eV. The sphere's plasmon needs ε₁ near −3.5 and a small ε₂.", "From 4.71 eV to 6.00 eV, ε₁ is negative for one polarisation and positive for another, and that is the widest of several such stretches. But to count as hyperbolic it has to be larger in size than ε₂ in both, and no such range is 0.05 eV wide. Within that stretch it comes nearest at 4.92 eV, where ε is −1.4 + 7.1i along a, 0.34 + 6.6i along b and 1.4 + 7.3i along c.", "The remaining notes are on the crystal's structure and ground state.", "The crystal lies 33 meV per atom above another structure of this formula, one built by analogy with a form of TbNi₃Ga₂, in space group P-62m.", "Another structure of this formula, a measured one (COD 1523637) in space group P6/mmm, lies 19 meV per atom below the crystal."]}, "run_times": {"this_property": ["r²SCAN single point with independent-particle optics (6 atoms, 756 k-points, 95 bands, k·p interpolation between the k-points): 1.7 min on 4 vCPUs (Intel Xeon)."]}}